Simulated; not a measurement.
{"formula": "Ag8GeS6", "space_group": "Pna2_1", "property": "relaxed structure and ground state", "method": {"name": "r²SCAN+D4", "program": "dft", "in_general": "The crystal is relaxed with density functional theory in a plane-wave PAW code, using r²SCAN+D4, with spin. That is r²SCAN, a meta-GGA functional, with the D4 correction for dispersion forces. DFT starts from a learned potential's guess (PET-MAD or PET-OMat) where that lies near the starting structure, and from the starting structure too where the guess goes far. A few collinear magnetic orders are tried wherever a moment survives, and the relaxation keeps the starting symmetry unless such an order lowers it. All this is at 0 K, for perfectly ordered crystals, without zero-point energy, spin–orbit coupling or a Hubbard U. D4 adds an attraction between pairs of atoms, whose strength goes by their elements, their numbers of neighbours and their estimated charges, and a term for triples. For many elements the pairs' strength can change abruptly with the number of neighbours, which put steps of up to 40 meV per atom in the energies of their measured crystals as we scaled the cells. Such steps turned up with Be, Na, Mg, K, Ca, Cr, Mn, Fe, Co, Ni, Rb, Sr, Tc, Ru, Pd, In, Sn, Cs, Ba, Eu, Re, Os, Tl and Pb, though seldom with some of them. Smaller ones, of up to about 7 meV per atom, also turned up with some of the other elements, most often Mo and W."}, "values": {"volume_Å3_per_atom": 19.7, "density_g_per_cm3": 6.34, "formation_energy_eV_per_atom": -0.229, "band_gap_eV": 0.94, "least_direct_gap_eV": 0.94, "magnetic_order": "none"}, "structure": {"cell": {"a": 15.104, "b": 7.421, "c": 10.545}, "sites": [["Ag", "4a", 0.0131, 0.0168, 0], ["Ag", "4a", 0.0579, 0.2316, 0.2255], ["Ag", "4a", 0.0685, 0.5764, 0.9023], ["Ag", "4a", 0.0915, 0.6016, 0.5868], ["Ag", "4a", 0.1339, 0.2666, 0.7598], ["Ag", "4a", 0.2208, 0.0067, 0.9688], ["Ag", "4a", 0.2302, 0.876, 0.572], ["Ag", "4a", 0.2415, 0.6391, 0.7929], ["Ge", "4a", 0.1234, 0.7292, 0.2375], ["S", "4a", 0.0031, 0.7254, 0.1172], ["S", "4a", 0.1146, 0.8342, 0.7547], ["S", "4a", 0.1184, 0.2748, -0.0039], ["S", "4a", 0.1226, 0.4911, 0.3645], ["S", "4a", 0.1283, 0.9712, 0.3625], ["S", "4a", 0.2399, 0.7291, 0.111]], "relaxed_in": "r²SCAN+D4", "starting_structure": "a measured one from the Crystallography Open Database", "before_relaxation": {"space_group": "Pna2_1", "cell": {"a": 15.149, "b": 7.476, "c": 10.589}, "sites": [["Ag", "4a", 0.0169, 0.0104, 0], ["Ag", "4a", 0.0622, 0.2257, 0.2348], ["Ag", "4a", 0.0677, 0.5617, 0.9165], ["Ag", "4a", 0.0813, 0.5908, 0.5939], ["Ag", "4a", 0.127, 0.2231, 0.7741], ["Ag", "4a", 0.2237, 0, 0.9797], ["Ag", "4a", 0.2273, 0.8842, 0.5822], ["Ag", "4a", 0.2412, 0.6277, 0.8034], ["Ge", "4a", 0.1243, 0.7285, 0.2495], ["S", "4a", 0.0046, 0.73, 0.1295], ["S", "4a", 0.1136, 0.8131, 0.763], ["S", "4a", 0.1224, 0.2668, 0.009], ["S", "4a", 0.1225, 0.49, 0.3725], ["S", "4a", 0.1274, 0.9684, 0.3741], ["S", "4a", 0.2418, 0.7335, 0.1275]]}}, "measured": ["Measured at an unlisted temperature: a = 15.149 Å, b = 7.476 Å and c = 10.589 Å (Eulenberger, Monatshefte für Chemie - Chemical Monthly, 1977; COD 9009692). The relaxed volume is 1.4% smaller. In the measured cell, the relaxed fractional coordinates put the farthest atom 0.34 Å from its measured place. One Ag atom's 3 nearest Ag in the measured crystal lie at a mean of 3.10 Å, and in the relaxed one the same atoms lie at a mean of 2.96 Å. Either the calculation or the measurement may be at fault, since published coordinates are often much less sure than the cell."], "notes_on_the_results": {"notes": ["Relaxed Ag₈GeS₆: space group Pna2_1, 60 atoms in the primitive cell, 19.70 Å³ per atom, 6.34 g/cm³", "Neighbours: Ag1 has 4 S (3 at 2.49 to 2.58 and 1 at 3.30 Å) and 2 Ag at 2.94 and 3.16 Å [AgS₄, with angles of 88 to 136°; 1 more S at 3.49 Å]. Ag2 has 4 S (2 at 2.61, 1 at 2.64 and 1 at 2.67 Å) and 4 Ag at 2.94 to 3.19 Å [AgS₄ tetrahedron, angles 95 to 118°]. Ag3 has 4 S (2 at 2.56, 1 at 2.71 and 1 at 2.96 Å) and 3 Ag (1 at 2.89, 1 at 2.92 and 1 at 3.03 Å) [AgS₄, with angles of 80 to 144°]. Ag4 has 3 S (1 at 2.50, 1 at 2.53 and 1 at 2.83 Å, the nearest two 149° apart) and 5 Ag at 2.93 to 3.18 Å. Ag5 and Ag6 have 4 S (3 at 2.48 to 2.61 and 1 at 3.05 to 3.22 Å) and 4 Ag at 2.92 to 3.23 Å. Ag7 has 4 S at 2.54 to 2.78 Å and 3 Ag (1 at 2.92, 1 at 2.93 and 1 at 3.04 Å) [AgS₄, with angles of 88 to 143°]. Ag8 has 2 S at 2.44 Å (171° apart) and 6 Ag at 2.89 to 3.31 Å. Ge has 4 S (1 at 2.21, 2 at 2.22 and 1 at 2.23 Å) [GeS₄ tetrahedron]. S1 and S5 have 1 Ge at 2.22 to 2.23 Å and 4 Ag at 2.44 to 2.83 Å. S2 has 8 Ag (5 at 2.44 to 2.67 and 3 at 3.05 to 3.30 Å). S3 has 6 Ag at 2.49 to 2.61 Å. S4 has 1 Ge at 2.22 Å and 4 Ag (1 at 2.53, 2 at 2.61 and 1 at 2.96 Å). S6 has 1 Ge at 2.21 Å and 3 Ag (1 at 2.48, 1 at 2.56 and 1 at 2.69 Å). The shortest Ag–Ge distance is 3.68 Å.", "DFT ends in this structure both from the starting structure and from a learned potential's guess.", "Formation energy: −0.229 eV per atom, from fcc Ag (space group Fm-3m), Ge (space group Fd-3m) and orthorhombic S₈ (space group Fddd).", "Magnetism: no moments survive from a start with parallel spins.", "Band gap (r²SCAN+D4): 0.94 eV, direct, at Γ."]}, "run_times": {"this_calculation": ["The learned potential PET-MAD, first guess at the structure, which DFT may not use (60 atoms): 21 s on 4 vCPUs (AMD EPYC).", "r²SCAN+D4 single point, 5 runs (60 atoms): from 41 s (32 k-points) to 75 s (12 k-points, spin-polarised) on 16 vCPUs, summing to 4.5 min.", "r²SCAN+D4 relaxation, 2 runs (60 atoms, 6 steps): 50 s (12 k-points) and 66 s (16 k-points) on 16 vCPUs (AMD EPYC).", "r²SCAN+D4 single point with band energies, 2 runs (60 atoms, 24 k-points): 2.3 min (bands at 58 k-points) and 3.8 min (bands at 14 k-points) on 16 vCPUs.", "Together these used 3.4 vCPU-hours."]}}